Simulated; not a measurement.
{"formula": "Pd6PtAu5", "space_group": "Cmmm", "property": "Bader charges", "method": {"name": "r²SCAN, with Bader's analysis of the density", "program": "our DFT code", "known_error": "In our tests on over 100 crystals, our DFT code's and VASP's mean charges of an element differed by 0.01 e in the median, and by about 0.3 e at most, in perchlorates, where our DFT code's match a calculation with all the electrons."}, "notes": ["A Bader charge is not an oxidation state: in a salt it's usually smaller, and in an alloy it also counts how the atoms share the space.", "Our own script averages the atoms' charges, and gives any maximum of the density on a bond between two like atoms of a non-metal or metalloid to those atoms.", "Electrons between the atoms, as in an electride, count as an atom's unless the density has a maximum there.", "The values leave out spin–orbit coupling."], "values": {"mean_charges_e": {"Pd": 0.09, "Pt": -0.15, "Au": -0.08}, "mean_basin_volumes_Å3": {"Pd": 14.9, "Pt": 17.1, "Au": 17.0}}, "structure": {"cell": {"a": 3.992, "b": 12.062, "c": 7.963}, "sites": [["Pd", "4k", 0, 0, 0.245], ["Pd", "8n", 0, 0.3343, 0.2486], ["Pt", "2b", 0.5, 0, 0], ["Au", "2c", 0.5, 0, 0.5], ["Au", "4i", 0, 0.1659, 0], ["Au", "4j", 0, 0.1666, 0.5]], "relaxed_in": "r²SCAN", "starting_structure": "a calculated one from the Alexandria database"}, "ground_state": {"method": "r²SCAN", "program": "our DFT code", "energy_above_hull_meV_per_atom": 30, "magnetic_order": "none"}, "run_times": {"this_property": ["Our DFT code, r²SCAN single point with Bader charges (12 atoms, 480 k-points): 19 s on 16 vCPUs (Intel Xeon)."]}}